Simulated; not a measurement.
{"formula": "Cu3Ga3Te4Se2", "space_group": "C2", "property": "vacancy", "of": {"defect": "Cu vacancy", "site": ["Cu", "4c", 0.0363, 0, 0.2854], "charge": 0}, "method": {"name": "r²SCAN+rVV10 supercell, relaxed in a fixed cell", "program": "dft", "known_error": "In 25 pure metals the vacancy's energy was 0.3 eV from the measured one on average and up to 1.1 eV off, and five vacancies other than O's in compounds with a gap were 0.2 to 1.1 eV too low; no alloy or metallic compound was checked, and of magnetic compounds only two oxides, whose O vacancies were 0.3 and 0.9 eV too high."}, "notes": ["It is in a supercell of 96 atoms that repeats every 11.7 Å.", "In the compound the chemical potential of Cu is at most its element's, and wherever it is lower, the vacancy costs less by as much.", "This functional tends to spread holes that may really be localised, with a distortion and a deep level, and no starting structure was made to localise a single one.", "Only the neutral defect was calculated, though in a crystal with a gap a charged one may cost less.", "An element's sites are numbered in the order in which the structure lists them.", "The values leave out spin–orbit coupling.", "The remaining notes are on the crystal's structure and ground state.", "r²SCAN+rVV10 puts Cu's and Ag's filled d levels too high, so such a compound's gap is typically 0.6 to 1.1 eV too narrow, and can close.", "With spin–orbit coupling a gap in r²SCAN+rVV10 is usually too narrow, so it needn't be nearer the real one than the gap without."], "caution": "Some of these results are doubtful; see the notes after them.", "values": {"formation_energy_with_its_atom_put_in_its_element_eV": 0.08, "the_same_with_no_atom_moved_eV": 0.29, "element_as": "fcc Cu (space group Fm-3m)", "change_of_net_moment_muB": null}, "structure": {"cell": {"a": 35.382, "b": 5.875, "c": 5.86, "beta": 99.27}, "sites": [["Cu", "4c", 0.0363, 0, 0.2854], ["Cu", "4c", 0.1253, 0.5145, 0.3844], ["Cu", "4c", 0.2057, 0.5201, 0.9399], ["Ga", "4c", 0.0385, 0.498, 0.7887], ["Ga", "4c", 0.1246, 0.9961, 0.865], ["Ga", "4c", 0.2066, 0.9907, 0.4686], ["Te", "4c", 0.0812, 0.2501, 0.5629], ["Te", "4c", 0.0811, 0.7529, 0.0913], ["Te", "4c", 0.1663, 0.2633, 0.1652], ["Te", "4c", 0.2499, 0.2538, 0.7637], ["Se", "2a", 0, 0.2501, 0], ["Se", "2b", 0, 0.7478, 0.5], ["Se", "4c", 0.1649, 0.7494, 0.6637]], "relaxed_in": "r²SCAN+rVV10", "starting_structure": "a calculated one from the Materials Project"}, "ground_state": {"method": "r²SCAN+rVV10", "program": "dft", "energy_above_hull_meV_per_atom": 17, "magnetic_order": "none"}, "notes_on_the_results": {"notes": ["Of the sites that DFT relaxed, the cheapest is Cu1.", "Relaxing moves the nearest atoms: 2 Se by 0.01 Å inwards on average; 2 Te by 0.18 Å inwards.", "It has no moment in this cell, where both spins share an odd number of electrons equally, though a lone vacancy would have at least one unpaired. The crystal's gap in r²SCAN+rVV10 is 0.65 eV, and the vacancy leaves 1.0 holes in the valence band or near it. Electrons or holes crowd the band of so small a cell, and an estimate of that, 0.12 eV, has been taken off the energy. Even so, the vacancy's energy can lie 0.5 eV from a lone one's.", "A learned potential (PET-OMat) gave DFT its first guesses, and found no other low minimum by pushing the atoms around this vacancy. Also relaxed: Cu3, 0.05 eV higher (its largest move is Te's 0.16 Å); Cu2, 0.06 eV higher (its largest move is Te's 0.17 Å).", "The remaining notes are on the crystal's structure and ground state.", "The ground state's band edges weren't searched for again with spin–orbit coupling, so its gap with that may be too wide."]}, "run_times": {"this_property": ["The learned potential PET-OMat, relaxations of a supercell with a vacancy (95 atoms, 3 defect positions): 2.3 min on 16 vCPUs (AMD EPYC).", "r²SCAN+rVV10 relaxation in a fixed cell, 4 runs (6 k-points): from 95 s to 2.6 min (both of those: 95 atoms, 4 steps) on 16 vCPUs (AMD EPYC), summing to 7.5 min.", "r²SCAN+rVV10 single point, 7 runs (95 atoms): from 2.2 min (18 k-points) to 3.9 min (6 k-points, spin-polarised) on 16 vCPUs, summing to 19 min.", "r²SCAN+rVV10 single point, 4 runs (95 atoms): from 4 s (6 k-points) to 7 s (18 k-points) on one H100 GPU, summing to 23 s.", "r²SCAN+rVV10 single point, 3 runs: from 73 s (24 atoms, 24 k-points) to 6.5 min (95 atoms, 6 k-points) on 4 vCPUs (Intel Xeon), summing to 12 min.", "Together these used 8.5 vCPU-hours and 23 s of an H100.", "Its runs, timed or not, include those on the perfect crystal, but not any shared ones behind its element's energy."]}}